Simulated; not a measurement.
{"step": "SiH2N(C(CH3)(NCH3))(CH3)* → SiHN(C(CH3)(NCH3))(CH3)* + H*", "face": "NiSi(010)", "about": "Part of a network of reactions for the thermal atomic layer deposition of NiSi on itself. The slab was cut from the crystal at rev-vdW-DF2's lattice (a = 5.156, b = 3.364, c = 5.600 Å), and is 6.7 Å thick, with its lowest 40% of atoms held and Ni and Si outermost. In rev-vdW-DF2 its surface energy is 16% above that of the lowest face that was tried, (111), at chemical potentials midway between those of the film's equilibria with its two neighbouring solids. In rev-vdW-DF2's tests of this slab with Cl, CO and an adatom, a finer k-mesh than the energies' moved an energy of adsorption by up to 0.01 eV (0.9%), a wider cell (where the site was the same) by 0.05 eV (3.9%), and more held layers by 0.03 eV (2.3%), where the percentages are of those energies' mean size. Large adsorbates in the wide cell also shift the top atoms sideways, by up to 0.5 Å, which those tests don't cover. ", "method": "Plane-wave PAW DFT in our DFT code. rev-vdW-DF2 made the structures and vibrations, from starts that learned potentials proposed, and r²SCAN+rVV10, optB88-vdW and RPBE are single points on those structures. optB88-vdW is close kin to rev-vdW-DF2, so their agreement shows little, and RPBE has no dispersion, so it binds large fragments too weakly. A star marks what is adsorbed. Each fragment is alone in its cell on a clean face, where a film that grows is crowded and rough. Energies are electronic, with no zero-point energy unless they say so. The slab is Ni40Si40, with its lowest 32 atoms held, in a cell of 1.16 nm² by 25 Å, with a dipole correction. Its k-mesh is 2×2 shifted for structures and 3×3 shifted for energies, which are extrapolated from a Gaussian smearing of 0.2 eV. Each energy had a search for lower electronic states. rev-vdW-DF2's also tested for a magnet, and the other methods have spin only where it found one. Wavenumbers are with the slab held still, so by the reduced mass the stretch of a bond to one of its atoms is too low, by up to about half where that atom is much the lighter. Reactants and products are each at their lowest found, and apart, from runs that aren't among those timed here. Atoms count as bonded within 1.22 times the sum of their covalent radii plus 0.1 Å, and hollows of different stacking aren't told apart.", "search": "The learned potential PET-MAD began 18 scans and 40 guesses with the bonds half made, and refined the lowest, which it also tried at 24 other places. Another learned potential climbed from 32 copies of the lowest tops. DFT tried 3 of the lowest paths, and a lower one may exist. Moves between sites and conformers are taken to be faster than the step. One calculator jumped between all these structures, which is the likely cause of any warning on its trajectory's energy.", "known_errors": ["Against 15 barriers of small molecules on Ru, Rh, Ir and NiAl, derived from measurements (three are those of functionals that match molecular beams, one of them RPBE), the mean absolute error was 0.41 eV (46% of the mean size) in rev-vdW-DF2, 0.50 (55%) in r²SCAN+rVV10, 0.35 (39%) in optB88-vdW and 0.16 (18%) in RPBE. On average rev-vdW-DF2 put the 7 from the gas 0.56 eV (77%) too low, the 5 splittings on the surface 0.29 eV (31%) too low and the 3 recombinations 0.28 eV (22%) too high. In rev-vdW-DF2, 29 differences between them of over 0.2 eV (0.87 on average) were 58% off, and 86% had the right sign. So rev-vdW-DF2 missed our pass mark (0.2 eV and 25%, with differences under 50% off and 85% right in sign). RPBE met it. Trends between faces are barely tested. No measured case had a halogen, a precursor or a large ligand, or was on Mo or a silicide.", "A random 162 steps were searched again on PET-MAD alone, about three times as hard and from another seed. In rev-vdW-DF2 its top was over 0.1 eV lower (about 14% of a typical barrier) in 24, and that much higher in 11. Only 10 of the lower ones were converged saddles that lead to the products, and those were at most 0.5 eV lower.", "As a test of the program alone, VASP made r²SCAN+rVV10 single points on the same structures for 1099 steps of smaller fragments without spin. Its barriers differed from our DFT code's by a mean 0.004 eV (0.6% of their mean size), and by at most 0.03."], "outcome": "The top is a saddle that was converged on DFT's forces, with a negative curvature along its mode. DFT relaxations from its two sides gave the structures before and after it. Those could stop at 0.05 eV/Å, so either may be a shelf and no true minimum. The saddle's mode hardly changes the reacting Si–H distance, so it's mainly another motion, such as a turn, a slide or an approach to the slab.", "top_above_the_reactants_eV": {"rev-vdW-DF2": 0.11, "r²SCAN+rVV10": 0.12, "optB88-vdW": 0.12, "RPBE": 0.04, "range": "0.08 eV, of values near zero (0.01 eV without RPBE)"}, "reaction_energy_eV": {"rev-vdW-DF2": -0.29, "r²SCAN+rVV10": -0.36, "optB88-vdW": -0.29, "RPBE": -0.28, "range": "0.08 eV, 26% of their mean size (0.07 eV without RPBE)", "signs": "agree"}, "rates": {"about": "By transition-state theory, at kT/h over the highest in free energy of the top and the two sides, with no tunnelling, diffusion or count of equivalent paths. Where two fragments meet, a constant is per site, and is to be multiplied by both coverages. The adsorbate's atoms vibrate harmonically on a rigid slab, with imaginary modes and those under 50 cm⁻¹ raised to that, which understates the entropy of what is loosely bound.", "°C": [200, 300, 400], "forward": {"rev-vdW-DF2_zero_point_change_to_the_top_eV": -0.04, "rev-vdW-DF2_prefactor_over_the_top_at_300_°C_per_s": "1.0e+13", "log10_rate_constant_per_s": {"rev-vdW-DF2": [12.3, 12.5, 12.6], "r²SCAN+rVV10": [12.2, 12.4, 12.5], "optB88-vdW": [12.1, 12.3, 12.5], "RPBE": [13.0, 13.1, 13.1], "range": [0.9, 0.8, 0.6], "range_without_RPBE": [0.2, 0.2, 0.1]}}, "backward": {"rev-vdW-DF2_zero_point_change_to_the_top_eV": -0.03, "rev-vdW-DF2_prefactor_over_the_top_at_300_°C_per_s": "8.2e+12", "log10_rate_constant_per_s": {"rev-vdW-DF2": [9.1, 9.8, 10.2], "r²SCAN+rVV10": [8.1, 9.0, 9.6], "optB88-vdW": [8.9, 9.6, 10.1], "RPBE": [9.9, 10.5, 10.8], "range": [1.8, 1.5, 1.2], "range_without_RPBE": [1.0, 0.8, 0.6]}}}, "in_rev-vdW-DF2": {"apart": {"SiH2N(C(CH3)(NCH3))(CH3)*": "N to 1 Si; C to 1 Si; N to 1 Ni; Si to 1 Ni and 1 Si; H to 1 Ni", "SiHN(C(CH3)(NCH3))(CH3)*": "N to 1 Si; C to 1 Si; N to 1 Ni; Si to 2 Ni and 1 Si", "H*": "H to 1 Si"}, "along_the_path": {"before": {"eV_against_the_top_on_the_structures_mesh": -0.06, "parting_Si16–H17_Å": 1.7, "bonded": "N to 1 Si; C to 1 Si; N to 1 Ni; Si to 1 Ni and 1 Si; H to 1 Ni"}, "top": {"eV_against_the_top_on_the_structures_mesh": 0.0, "parting_Si16–H17_Å": 1.77, "bonded": "N to 1 Si; C to 1 Si; N to 1 Ni; Si to 1 Ni and 1 Si; H to 1 Ni"}, "after": {"eV_against_the_top_on_the_structures_mesh": -0.23, "parting_Si16–H17_Å": 2.19, "bonded": "N to 1 Si; C to 1 Si; N to 1 Ni; Si to 1 Ni and 1 Si; H to 2 Ni"}}, "at_the_top": {"bonds_to_the_slab_Å": {"N5–Si(s)": [1.77], "C6–Si(s)": [2.0], "N11–Ni(s)": [2.11], "Si16–Ni(s)": [2.26], "Si16–Si(s)": [2.38], "H17–Ni(s)": [1.56]}, "own_bonds_Å": {"C1–N5": 1.45, "N5–C6": 1.45, "C6–C7": 1.53, "C6–N11": 1.53, "N11–C12": 1.49, "N11–Si16": 1.85, "Si16–H17": 1.77, "Si16–H18": 1.5}, "bader_charge_e": -1.24, "bader_charges_e": {"C1": 0.35, "N5": -1.4, "C6": 0.03, "C7": 0.01, "N11": -1.27, "C12": 0.28, "Si16": 1.7}, "work_function_eV": {"clean": 5.01, "with_it": 4.16}, "d_band_centre_of_the_bonded_atoms_when_clean_eV": -1.77, "largest_move_of_a_slab_atom_Å": 1.14, "wavenumbers_cm-1": "357i 95 127 144 157 183 230 239 250 262 269 298 304 333 348 358 408 524 612 633 701 729 777 825 918 968 1036 1045 1067 1086 1097 1135 1160 1190 1352 1380 1404 1411 1423 1428 1443 1446 1453 1642 2063 2891 2922 2935 2940 2979 2997 3006 3009 3018", "structure_Å": "C1 0.00 0.00 2.57; H2 1.08 -0.01 2.81; H3 -0.27 -1.01 2.23; H4 -0.56 0.20 3.50; N5 -0.32 0.94 1.50; C6 -0.19 2.37 1.68; C7 0.63 2.77 2.92; H8 0.70 3.86 2.99; H9 0.19 2.38 3.86; H10 1.65 2.38 2.83; N11 -1.60 2.96 1.71; C12 -2.38 2.47 2.88; H13 -3.40 2.88 2.83; H14 -1.92 2.79 3.84; H15 -2.46 1.38 2.85; Si16 -1.82 4.78 1.52; H17 -3.44 5.48 1.39; H18 -1.80 5.28 2.94; Si(s) -1.19 0.56 0.01; Si(s) 0.81 3.01 0.07; Ni(s) -2.69 2.31 0.02; Si(s) -0.09 5.87 0.30; Ni(s) -3.51 4.74 0.02"}}, "notes_on_the_results": {"doubts": ["The top moves an atom of the slab by 1.14 Å, so it doesn't simply lie on the face as that was cut."]}, "run_times": ["a search for a fragment's poses with the learned potential PET-MAD (98 atoms): 1,011 s on 16 vCPUs (Intel Xeon).", "a search for a step's saddles with the learned potential PET-MAD (98 atoms): 482 s on 16 vCPUs (AMD EPYC).", "rev-vdW-DF2 search for a saddle and its ends in our DFT code, with the learned potential PET-MAD choosing the steps (98 atoms): 933 s on 16 vCPUs (AMD EPYC).", "rev-vdW-DF2 relaxation of a slab in our DFT code (80 atoms): 40 s on 16 vCPUs (Intel Xeon).", "rev-vdW-DF2 single point on a slab in our DFT code, with a search for lower electronic states, 3 runs (80 to 98 atoms): 38 to 545 s each on 16 vCPUs (AMD EPYC, Intel Xeon).", "r²SCAN+rVV10 single point on a slab in our DFT code, with a search for lower electronic states, 2 runs (80 to 98 atoms): 161 to 477 s each on 16 vCPUs (AMD EPYC, Intel Xeon).", "optB88-vdW single point on a slab in our DFT code, with a search for lower electronic states, 2 runs (80 to 98 atoms): 35 to 83 s each on 16 vCPUs (AMD EPYC).", "RPBE single point on a slab in our DFT code, with a search for lower electronic states, 2 runs (80 to 98 atoms): 28 to 60 s each on 16 vCPUs (AMD EPYC, Intel Xeon).", "searches for saddles and their ends with a learned potential, and not DFT (98 atoms): 26 s on one shared H100.", "rev-vdW-DF2 force constants of an adsorbate by finite differences in our DFT code, 3 runs (98 atoms): 554 to 755 s each on 16 vCPUs (AMD EPYC, Intel Xeon)."]}